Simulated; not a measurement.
{"formula": "In7Sn5", "space_group": "Pmm2", "property": "Bader charges", "method": {"name": "r²SCAN, with Bader's analysis of the density", "program": "our DFT code", "known_error": "In our tests on over 100 crystals, our DFT code's and VASP's mean charges of an element differed by 0.01 e in the median, and by about 0.3 e at most, in perchlorates, where our DFT code's match a calculation with all the electrons."}, "notes": ["A Bader charge is not an oxidation state: in a salt it's usually smaller, and in an alloy it also counts how the atoms share the space.", "Our own script averages the atoms' charges, and gives any maximum of the density on a bond between two like atoms of a non-metal or metalloid to those atoms.", "Electrons between the atoms, as in an electride, count as an atom's unless the density has a maximum there.", "The values leave out spin–orbit coupling.", "The remaining notes are on the crystal's structure and ground state.", "r²SCAN puts grey tin, the reference for Sn, about 0.1 eV per atom too far below white tin, the metal (against the real difference in Mehl et al., arXiv:2010.07168). So a metal's formation energy can be about 0.1 eV too high for each Sn atom, as our fit to measured intermetallics also finds, with a wide scatter. That changes its energy above the hull only where elemental Sn is a competing phase."], "values": {"mean_charges_e": {"In": 0.05, "Sn": -0.07}, "mean_basin_volumes_Å3": {"In": 26.1, "Sn": 28.0}}, "structure": {"cell": {"a": 3.186, "b": 9.627, "c": 10.521}, "sites": [["In", "1a", 0, 0, 0], ["In", "1a", 0, 0, 0.5], ["In", "1d", 0.5, 0.5, 0.2553], ["In", "2g", 0, 0.3334, 0.5043], ["In", "2h", 0.5, 0.1675, 0.7496], ["Sn", "1d", 0.5, 0.5, 0.7566], ["Sn", "2g", 0, 0.3325, 1.0025], ["Sn", "2h", 0.5, 0.1668, 0.254]], "relaxed_in": "r²SCAN", "starting_structure": "a calculated one from the Alexandria database"}, "ground_state": {"method": "r²SCAN", "program": "our DFT code", "energy_above_hull_meV_per_atom": 109, "magnetic_order": "none"}, "run_times": {"this_property": ["Our DFT code, r²SCAN single point with Bader charges (12 atoms, 288 k-points): 19 s on 16 vCPUs (AMD EPYC)."]}}